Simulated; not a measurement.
{"material": "amorphous Hf₀.₇Ge₀.₃O₂ on GaN", "family": "amorphous insulators on GaN and silicon carbide", "design": {"channel": "GaN", "host": "Hf", "guest": "Ge", "share": 0.3, "nitrogen": 0}, "what": "one cell of amorphous Hf₀.₇Ge₀.₃O₂", "formula": "Hf24Ge10O68", "method": "Quenched from the melt with the learned potential PET-MAD, which also gave the vibrations, and relaxed with its cell in r²SCAN (our DFT code). The gap with vibrations is from one snapshot, so its difference from the gap at rest is noisy. A gap is at Γ. It passes over one filled level for every 20 anions, and up to as many empty ones that are spread over fewer than ten atoms. The optical permittivity is from r²SCAN in VASP.", "check_against_measurements": {"summary": "Barriers for holes were compared with 18 photoemission values from three groups, mostly of simple oxides on GaN. A change of insulator within one group's values was 0.63 eV off, against 1.03 eV for predicting no change, but among the metal oxides alone it was hardly better than predicting no change. Barriers for electrons failed the same check (1.6 eV off, no better than no change), and oxynitrides, the interface's own dipole and the other properties are unchecked.", "properties": {"barrier for holes": {"bar": "missed, with an error in a change of 0.63 eV, where 0.5 was allowed and predicting no change gives 1.03", "least_change_taken_as_resolved": "0.65 eV"}}, "failed": {"barrier for electrons": "an error in a change of 1.63 eV, against a bar of 0.50 and 1.60 for predicting no change"}}, "known_limit": "Against 12 measured cases on GaN and SiC, ten of this method's conduction edges were within about 0.8 eV, as often high as low. MgO's was about 3 eV too low, and that of an oxide of Al and Ti 1.5 eV too high. So a change in the barrier for electrons between insulators was no better than predicting none.", "caveats": ["By our own rule, a cell is partly crystallised if its cations' strongest Bragg peak is over half a perfect crystal's. Glassy ones have 0.15 to 0.4 of it, and some lie between.", "The hybrid's gaps of these glasses can miss those of real films by about 2 eV either way. Silica's is 9.9 eV against a measured 8.9 (Afanas'ev and Stesmans, 2000), and MgO's barriers on GaN are 2.3 eV for holes and 0.1 for electrons, against a measured 1.2 and 2.8 (Supardan and colleagues, 2019)."], "quench_ps": 14.1, "partly_crystallised": false, "density_g_cm3": 7.064, "optical_permittivity_zz": 3.502, "gap_ev": {"r2scan": 3.861, "hse06": 4.941, "dielectric_dependent_pbe0": 6.038, "dielectric_dependent_pbe0_with_vibrations": 5.637}, "cations": {"Ge": {"anions_around": 4.2, "median_bond_angstrom": 1.768}, "Hf": {"anions_around": 6.083, "median_bond_angstrom": 2.097}}, "largest_force_left_ev_angstrom": 0.039, "structure_from_learned_potential": {"lattice_angstrom": [[11.26, 0.0, 0.0], [0.0, 11.26, 0.0], [0.0, 0.0, 11.26]], "sites_fractional": [["O", 0.4745, 0.1995, 0.9121], ["Ge", 0.9697, 0.2604, 0.2519], ["Hf", 0.3218, 0.0602, 0.5473], ["Hf", 0.8315, 0.1096, 0.4872], ["O", 0.983, 0.7486, 0.4508], ["O", 0.4397, 0.6462, 0.5172], ["O", 0.7892, 0.1427, 0.9314], ["Hf", 0.6393, 0.8682, 0.3207], ["Ge", 0.9834, 0.61, 0.0038], ["Hf", 0.1827, 0.8298, 0.0942], ["O", 0.3943, 0.8858, 0.6274], ["O", 0.3662, 0.3229, 0.6896], ["Hf", 0.7979, 0.2875, 0.0125], ["Hf", 0.2908, 0.9082, 0.7883], ["O", 0.8068, 0.4267, 0.6439], ["O", 0.2803, 0.9435, 0.413], ["O", 0.7616, 0.9584, 0.4257], ["O", 0.8743, 0.134, 0.6589], ["Hf", 0.0601, 0.6746, 0.2933], ["O", 0.7574, 0.4754, 0.4376], ["Hf", 0.784, 0.0311, 0.7884], ["Ge", 0.6843, 0.3695, 0.5465], ["O", 0.0932, 0.247, 0.7503], ["O", 0.5762, 0.7032, 0.0241], ["O", 0.2228, 0.7285, 0.5105], ["O", 0.4722, 0.1374, 0.5499], ["O", 0.2801, 0.685, 0.0211], ["O", 0.4153, 0.1305, 0.1166], ["O", 0.8628, 0.6485, 0.6204], ["Hf", 0.2823, 0.5597, 0.4242], ["O", 0.844, 0.5628, 0.0651], ["O", 0.7312, 0.5756, 0.8493], ["Hf", 0.3539, 0.0091, 0.2525], ["O", 0.5172, 0.9885, 0.3049], ["O", 0.9811, 0.984, 0.5169], ["O", 0.6584, 0.535, 0.229], ["O", 0.3815, 0.9455, 0.9338], ["Hf", 0.1217, 0.8763, 0.4645], ["O", 0.9827, 0.9886, 0.8025], ["O", 0.926, 0.3587, 0.9302], ["O", 0.6157, 0.5876, 0.6314], ["O", 0.122, 0.1724, 0.9703], ["Hf", 0.0545, 0.09, 0.6682], ["O", 0.7853, 0.8926, 0.672], ["O", 0.2825, 0.3696, 0.9637], ["O", 0.1921, 0.0152, 0.1432], ["Ge", 0.2536, 0.2901, 0.3117], ["O", 0.4268, 0.5438, 0.314], ["O", 0.002, 0.9338, 0.0519], ["Ge", 0.4681, 0.0609, 0.9853], ["O", 0.2942, 0.1489, 0.3524], ["O", 0.0998, 0.5111, 0.9892], ["Hf", 0.4238, 0.3215, 0.0525], ["O", 0.4351, 0.5124, 0.0554], ["O", 0.9411, 0.2038, 0.3878], ["O", 0.6329, 0.3721, 0.0121], ["O", 0.5951, 0.3389, 0.6833], ["O", 0.0283, 0.4019, 0.5683], ["O", 0.5425, 0.427, 0.4842], ["Hf", 0.5904, 0.5852, 0.3976], ["O", 0.601, 0.9905, 0.0182], ["O", 0.1794, 0.1721, 0.5615], ["O", 0.3115, 0.7185, 0.7597], ["O", 0.0406, 0.7055, 0.1149], ["O", 0.9657, 0.7116, 0.8865], ["Hf", 0.4924, 0.1871, 0.7167], ["Hf", 0.592, 0.5415, 0.9532], ["Hf", 0.9312, 0.5221, 0.4998], ["Hf", 0.2879, 0.5482, 0.9038], ["O", 0.6216, 0.0714, 0.7537], ["O", 0.1136, 0.3113, 0.2355], ["Ge", 0.0672, 0.0765, 0.072], ["Hf", 0.1904, 0.3558, 0.6269], ["O", 0.3447, 0.8435, 0.173], ["Ge", 0.7516, 0.5649, 0.6983], ["O", 0.0989, 0.5512, 0.4154], ["Ge", 0.8058, 0.5093, 0.2108], ["O", 0.1535, 0.8637, 0.9092], ["O", 0.1094, 0.8458, 0.2843], ["Ge", 0.9837, 0.8697, 0.9044], ["O", 0.7101, 0.2307, 0.4866], ["O", 0.9106, 0.5686, 0.3045], ["Hf", 0.1015, 0.3381, 0.9029], ["O", 0.4604, 0.5254, 0.8291], ["O", 0.2368, 0.6438, 0.2565], ["O", 0.6972, 0.7361, 0.441], ["O", 0.2563, 0.3771, 0.4379], ["O", 0.7453, 0.8506, 0.184], ["O", 0.3534, 0.3385, 0.2073], ["Hf", 0.6861, 0.8435, 0.0253], ["O", 0.9445, 0.156, 0.1378], ["O", 0.5324, 0.7316, 0.281], ["O", 0.177, 0.4603, 0.7861], ["Hf", 0.8317, 0.817, 0.5297], ["Hf", 0.4024, 0.6598, 0.1738], ["Ge", 0.3488, 0.7386, 0.6061], ["O", 0.8145, 0.8859, 0.912], ["O", 0.3371, 0.0761, 0.7348], ["O", 0.849, 0.3522, 0.1935], ["O", 0.2915, 0.5144, 0.6012], ["O", 0.1688, 0.9441, 0.642], ["Hf", 0.4628, 0.4723, 0.6472]]}, "structure_after_r2scan": {"lattice_angstrom": [[11.012, 0.159, 0.2], [0.159, 11.33, 0.043], [0.2, 0.043, 11.496]], "sites_fractional": [["O", 0.4733, 0.1972, 0.9108], ["Ge", 0.9604, 0.2534, 0.2554], ["Hf", 0.3333, 0.0623, 0.5415], ["Hf", 0.8262, 0.0877, 0.5007], ["O", 0.9731, 0.7765, 0.449], ["O", 0.4404, 0.6462, 0.5101], ["O", 0.7946, 0.1413, 0.9289], ["Hf", 0.6426, 0.8601, 0.3106], ["Ge", 0.9882, 0.6177, 0.0138], ["Hf", 0.1825, 0.8326, 0.0931], ["O", 0.4113, 0.8951, 0.6095], ["O", 0.3641, 0.3256, 0.6943], ["Hf", 0.8003, 0.2775, 0.0204], ["Hf", 0.2971, 0.9109, 0.7814], ["O", 0.8044, 0.4257, 0.6425], ["O", 0.2847, 0.9479, 0.4085], ["O", 0.765, 0.9432, 0.4136], ["O", 0.8761, 0.1412, 0.6654], ["Hf", 0.0559, 0.6853, 0.3013], ["O", 0.7561, 0.4638, 0.4372], ["Hf", 0.7876, 0.0363, 0.7881], ["Ge", 0.6825, 0.3634, 0.5506], ["O", 0.0905, 0.2557, 0.7515], ["O", 0.5723, 0.6956, 0.0244], ["O", 0.2249, 0.7392, 0.5097], ["O", 0.4821, 0.1424, 0.5515], ["O", 0.2776, 0.6837, 0.0263], ["O", 0.4167, 0.1253, 0.1118], ["O", 0.8569, 0.6437, 0.619], ["Hf", 0.2798, 0.5634, 0.4296], ["O", 0.844, 0.575, 0.0703], ["O", 0.7347, 0.5685, 0.8535], ["Hf", 0.3524, 0.0076, 0.2475], ["O", 0.5193, 0.9834, 0.2947], ["O", 0.0059, 0.022, 0.5097], ["O", 0.6592, 0.5303, 0.2286], ["O", 0.3848, 0.9462, 0.9249], ["Hf", 0.1232, 0.8889, 0.4623], ["O", 0.9884, 0.9883, 0.7968], ["O", 0.9218, 0.3597, 0.9381], ["O", 0.6063, 0.5949, 0.6516], ["O", 0.1211, 0.1687, 0.9622], ["Hf", 0.0592, 0.0995, 0.6664], ["O", 0.7943, 0.9299, 0.6371], ["O", 0.2803, 0.3608, 0.973], ["O", 0.1877, 0.0183, 0.1402], ["Ge", 0.2524, 0.2907, 0.3173], ["O", 0.4253, 0.5393, 0.3133], ["O", 0.9963, 0.9374, 0.0456], ["Ge", 0.4707, 0.057, 0.9784], ["O", 0.3015, 0.15, 0.3527], ["O", 0.099, 0.507, 0.0012], ["Hf", 0.4272, 0.3122, 0.0563], ["O", 0.4291, 0.5071, 0.0603], ["O", 0.91, 0.1842, 0.3754], ["O", 0.629, 0.3641, 0.0182], ["O", 0.5935, 0.3416, 0.6896], ["O", 0.0274, 0.3857, 0.5555], ["O", 0.5401, 0.4309, 0.4964], ["Hf", 0.5863, 0.5773, 0.3907], ["O", 0.6022, 0.9792, 0.0164], ["O", 0.1933, 0.182, 0.5669], ["O", 0.3257, 0.7328, 0.7432], ["O", 0.0403, 0.7104, 0.1235], ["O", 0.979, 0.7138, 0.8948], ["Hf", 0.4919, 0.1873, 0.7165], ["Hf", 0.5885, 0.5341, 0.956], ["Hf", 0.9263, 0.5081, 0.4994], ["Hf", 0.2837, 0.5362, 0.9249], ["O", 0.617, 0.066, 0.7648], ["O", 0.1066, 0.3049, 0.2504], ["Ge", 0.0636, 0.0768, 0.0653], ["Hf", 0.1917, 0.3578, 0.6302], ["O", 0.3442, 0.8427, 0.1697], ["Ge", 0.7467, 0.5597, 0.7039], ["O", 0.0905, 0.5713, 0.4334], ["Ge", 0.8121, 0.5114, 0.2102], ["O", 0.1603, 0.8679, 0.9079], ["O", 0.1112, 0.8513, 0.2843], ["Ge", 0.99, 0.8728, 0.9005], ["O", 0.7096, 0.2206, 0.5057], ["O", 0.9125, 0.5676, 0.3068], ["Hf", 0.1006, 0.337, 0.9033], ["O", 0.4561, 0.5198, 0.8387], ["O", 0.2332, 0.6432, 0.2636], ["O", 0.6861, 0.7259, 0.4351], ["O", 0.2545, 0.3828, 0.4363], ["O", 0.7471, 0.8356, 0.1707], ["O", 0.3514, 0.3353, 0.2079], ["Hf", 0.6883, 0.8306, 0.0171], ["O", 0.9389, 0.1626, 0.131], ["O", 0.5291, 0.7287, 0.2773], ["O", 0.1809, 0.4616, 0.7959], ["Hf", 0.8127, 0.8024, 0.5273], ["Hf", 0.4019, 0.6576, 0.1755], ["Ge", 0.3573, 0.7531, 0.5927], ["O", 0.8148, 0.881, 0.8964], ["O", 0.3402, 0.0777, 0.729], ["O", 0.8507, 0.3566, 0.1928], ["O", 0.2864, 0.5155, 0.6011], ["O", 0.1769, 0.9497, 0.6375], ["Hf", 0.4578, 0.4782, 0.6575]]}, "run_times": ["r²SCAN and HSE06 on the channel's crystal in our DFT code (4 atoms): 11 s on 16 vCPUs (Intel Xeon).", "melt, quench and vibrations of the glass with PET-MAD, 6 runs (102 atoms): 838 to 933 s each on 4 vCPUs (Intel Xeon).", "r²SCAN relaxation of the glass in our DFT code, 6 runs (102 atoms): 213 to 309 s each on 16 vCPUs (AMD EPYC).", "levels of the glass in our DFT code, once with HSE06 and twice with dielectric-dependent PBE0, 6 runs (102 atoms): 456 to 827 s each on 16 vCPUs (AMD EPYC, Intel Xeon).", "melt and quench of the insulator on the channel with PET-MAD, 10 runs (288 atoms): 649 to 4,787 s each on 16 vCPUs (AMD EPYC, Intel Xeon).", "r²SCAN relaxation of the stack in our DFT code, 10 runs (378 atoms): 371 to 829 s each on 16 vCPUs (AMD EPYC, Intel Xeon)."]}